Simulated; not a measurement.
{"series": "Loss of tBu from Sc(tBu)Z2 as a radical, in the gas", "what_changes": "the ligand Z, which stays", "about": "These values are gathered from the members' own records, and the series may have further members that aren't given here. A pair of members is compared in the methods that have both. The methods disagree on it if two put it in opposite orders, each by more than any stated margin, and it's otherwise too close to tell if one is within that margin. Signs are counted likewise. A percentage is null where the mean size is within the margin. Agreement between methods doesn't show that they're right.", "quantities": [{"quantity": "the reaction's enthalpy at 298 K, in kJ/mol", "methods_and_checks": ["Single points, in Gaussian bases, on PBE0-D3(BJ) structures, with shared vibrational and spin–orbit terms. CCSD(T) is in a triple-zeta basis, with MP2's correction to quadruple zeta. A member may never have been made. The check that follows covers only the members that are marked as within it. On 30 measured transition metals' bond enthalpies (nearly all to F, Cl or methyl, and none of them to Zr or Hf), ωB97M-V is off by a mean of 18 kJ/mol (4.8%), and passes the marks that were set beforehand."], "members": [{"member": "ScCp2(tBu) (Z = Cp)", "ωB97M-V": 199.8, "PBE0-D3(BJ)": 184.2, "r²SCAN-D4": 182.9, "ωB97M(2)": 217.5, "CCSD(T)": 222.4}, {"member": "Sc(tBu)3 (Z = tBu, tert-butyl)", "ωB97M-V": 259.9, "PBE0-D3(BJ)": 243.2, "r²SCAN-D4": 235.1, "ωB97M(2)": 257.9, "CCSD(T)": 269.8}, {"member": "Sc(tBu)Cl2 (Z = Cl)", "ωB97M-V": 245.5, "PBE0-D3(BJ)": 240.6, "r²SCAN-D4": 235.6, "ωB97M(2)": 255.0, "CCSD(T)": 267.8}], "agreement": {"margin": 4.0, "all methods": {"on_each_member's_sign": {"agree": 3, "disagree": 0}, "on_each_pair's_order": {"agree": 2, "disagree": 0, "too_close_to_tell": 1}}, "PBE0-D3(BJ) against ωB97M-V": {"on_each_member's_sign": {"agree": 3, "disagree": 0}, "on_each_pair's_order": {"agree": 2, "disagree": 0, "too_close_to_tell": 1}, "mean_difference": -12.4, "mean_absolute_difference_as_percent_of_the_mean_size": 5.3, "mean_absolute_difference_in_changes_between_members_as_percent_of_their_mean_size": 19.6}, "r²SCAN-D4 against ωB97M-V": {"on_each_member's_sign": {"agree": 3, "disagree": 0}, "on_each_pair's_order": {"agree": 2, "disagree": 0, "too_close_to_tell": 1}, "mean_difference": -17.2, "mean_absolute_difference_as_percent_of_the_mean_size": 7.3, "mean_absolute_difference_in_changes_between_members_as_percent_of_their_mean_size": 24.8}, "ωB97M(2) against ωB97M-V": {"on_each_member's_sign": {"agree": 3, "disagree": 0}, "on_each_pair's_order": {"agree": 2, "disagree": 0, "too_close_to_tell": 1}, "mean_difference": 8.4, "mean_absolute_difference_as_percent_of_the_mean_size": 4.1, "mean_absolute_difference_in_changes_between_members_as_percent_of_their_mean_size": 32.8}, "CCSD(T) against ωB97M-V": {"on_each_member's_sign": {"agree": 3, "disagree": 0}, "on_each_pair's_order": {"agree": 2, "disagree": 0, "too_close_to_tell": 1}, "mean_difference": 18.3, "mean_absolute_difference_as_percent_of_the_mean_size": 7.8, "mean_absolute_difference_in_changes_between_members_as_percent_of_their_mean_size": 21.1}}}, {"quantity": "the length of the bond that breaks, in Å", "methods_and_checks": ["Relaxed in PBE0-D3(BJ), in the DFT code. On 33 measured gas-phase bond lengths, PBE0-D3(BJ) is off by a mean of 0.009 Å (0.5%), and passes the marks that were set beforehand."], "members": [{"member": "ScCp2(tBu) (Z = Cp)", "PBE0-D3(BJ)": 2.263}, {"member": "Sc(tBu)3 (Z = tBu, tert-butyl)", "PBE0-D3(BJ)": 2.167}, {"member": "Sc(tBu)Cl2 (Z = Cl)", "PBE0-D3(BJ)": 2.123}]}]}